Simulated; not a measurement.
{"formula": "CuNpBr6", "space_group": "C2", "property": "Bader charges", "method": {"name": "r²SCAN+U+rVV10 (U = 3 eV on Cu), with Bader's analysis of the density", "program": "our DFT code", "known_error": "In our tests on over 100 crystals, our DFT code's and VASP's mean charges of an element differed by 0.01 e in the median, and by about 0.3 e at most, in perchlorates, where our DFT code's match a calculation with all the electrons."}, "notes": ["Sites are numbered by element in the order of the structure's list, and are given only where an element's atoms differ by 0.05 e or more.", "A Bader charge is not an oxidation state: in a salt it's usually smaller, and in an alloy it also counts how the atoms share the space.", "Our own script averages the atoms' charges, and gives any maximum of the density on a bond between two like atoms of a non-metal or metalloid to those atoms.", "The values leave out spin–orbit coupling.", "The remaining notes are on the crystal's structure and ground state.", "A partly filled 5f shell has several states in r²SCAN, and a calculation can end in one that is up to 0.1 eV per atom above the lowest, with another gap and another ranking of the magnetic orders.", "The ground state's moments on neptunium are the spins alone, without the orbital moments that spin–orbit coupling brings. The real moments on neptunium, and their order, may be quite different, or they may vanish.", "r²SCAN puts the filled 5f levels of neptunium too high and the empty ones too low, so the real gap may be much wider than r²SCAN's, as it was by 1.5 to 2 eV in our tests of three dioxides.", "r²SCAN+U+rVV10 can choose the wrong magnetic order, or give one to a crystal that really has none."], "caution": "The crystal's structure or ground state is in some doubt; see the notes after the results.", "structure": {"cell": {"a": 6.646, "b": 11.786, "c": 6.673, "beta": 102.83}, "sites": [["Cu", "2a", 0, 0, 0], ["Np", "2b", 0, 0.1049, 0.5], ["Br", "4c", 0.2097, 0.9381, 0.7709], ["Br", "4c", 0.2268, 0.2621, 0.7362], ["Br", "4c", 0.2189, 0.5873, 0.7527]], "relaxed_in": "r²SCAN+U+rVV10 (U = 3 eV on Cu)", "starting_structure": "a calculated one, made by putting other elements into a structure from the Materials Project or the Crystallography Open Database and relaxing it with the learned potential PET-OMat"}, "values": {"mean_charges_e": {"Cu": 0.76, "Np": 2.12, "Br": -0.48}, "charges_of_unlike_sites_e": {"Br1": -0.45, "Br2": -0.53, "Br3": -0.46}, "mean_basin_volumes_Å3": {"Cu": 13.5, "Np": 19.3, "Br": 36.9}}, "ground_state": {"method": "r²SCAN+U+rVV10", "program": "our DFT code", "energy_above_hull_meV_per_atom": 33, "magnetic_order": "ferrimagnetic"}, "notes_on_the_results": {"notes": ["The remaining notes are on the crystal's structure and ground state.", "The crystal's relaxation moved far from the starting structure."]}, "run_times": {"this_property": ["Our DFT code, r²SCAN+U+rVV10 single point with Bader charges (8 atoms, 180 k-points, spin-polarised): 3.3 min on 16 vCPUs (Intel Xeon)."]}}